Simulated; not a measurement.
{"what": "The passage of one Na atom through graphene with no defect, at 4% biaxial tension.", "series": ["Metals through graphene with no defect, at 4% biaxial tension (the metal changes)", "Na through graphene with no defect, under biaxial tension (the strain changes)"], "method": "Plane-wave PAW DFT in our DFT code, with a smooth cutoff about 390 eV, Gaussian smearing of 0.05 eV, a dipole correction and a search for lower electronic states at each minimum and top. Structures, and every value that names no other method, are from r²SCAN+rVV10 on a shifted 2×2 k-mesh, at its own lattice constant. The values of HSE06+rVV10, rev-vdW-DF2, RPBE are single points at those structures, and not their own minima or saddles. HSE06's rVV10 has our DFT code's own fitted damping. RPBE has no dispersion. Each value under energies includes the change that r²SCAN+rVV10 gave on a shifted 4×4 k-mesh. The periodic cell is neutral, with one guest, and the sheet free-standing, with no substrate, metal film or field. Energies are static, with no zero-point or thermal terms, and with collinear spin and no spin–orbit coupling.", "search": "The learned potential PET-MAD-S 1.6 proposed the structures: it dropped the atom on up to ten spots of each face (or of one, where they're alike) and put it at 16 random places in the sheet, all within 2.3 Å of the cell's middle, and relaxed 12 ways through, of which 1 had its minima relaxed in DFT. The minima and tops given here were then relaxed in r²SCAN+rVV10, with every atom free and the cell fixed, the tops by a climbing elastic band. The atom was also dropped on any of the usual sites that those lacked in r²SCAN+rVV10 itself. The path is the lowest over all those hops, which may be joined through copies by symmetry. Hops that looked far lower than the highest weren't climbed. No path was tried on which the atom stays behind in place of one of the sheet's, so a lower route may exist.", "lab_check": "The barriers are unchecked, as we found no measured one for a metal's passage through a known opening. Against related measurements, mostly on supported sheets or bulk crystals, r²SCAN+rVV10 missed two of our marks. Taking a top under the free atom's energy plus 0.3 eV as passable, it gave 4 of 5 reported outcomes (3 of them inferred with DFT's help), but not the only one that was blocked, Au at bilayer silica. For K on graphene it gave a binding 46% (0.46 eV) stronger, and a height just over 7% lower, than those on graphite, against marks of 25% and 7%. It met our marks on 6 bond lengths in graphene's holes (1.2% off on average; 4 are EXAFS fits of N-doped carbon powders) and on adatoms' sites and magnetism (5 of 6 right, but not Co's site).", "known_errors": "The search can miss a lower path or minimum. A second one, with other random starts and twice the effort, moved 5 of 58 random cases' barriers by over 0.1 eV: one down by 0.4 eV (53%), and four up by 8 to 14%. Another learned potential led DFT to a barrier over 0.1 eV lower in 2 of 27 (by 4 to 5%), and to such a deeper minimum in 1 of 28 (by 7% of its binding). Cells about twice as large moved 10 barriers by 0.05 eV on average (1.5% of their mean, but 45% of the smallest), and their binding energies by up to 7%, though the cases that depend most on the k-mesh weren't among them. In 4 cases VASP, on the same structures, differed by up to 0.02 eV in the barrier (at most 8%) and up to 0.13 eV in the binding energy (29% of that one).", "definitions": "A minimum counts if the guest has pulled none of the sheet's atoms from its place, or else only where no other was found. A landing is the lowest such one that an atom dropped from that side relaxed into, which can lie within the sheet, or at which the proposed paths stopped at over 0.5 Å from the middle on that side, if the way from there has the same top. A barrier is the path's top over that landing, so it leaves out the energy to get away again afterwards. The binding energy is the free atom's and the empty sheet's, less that of the deepest minimum that counts, which needn't lie on the path. A height is over the sheet's middle plane, as that lies about the atom. The solid metal is bcc Na.", "empty_sheet": {"cell": "C72", "unstrained_lattice_constant_A": 2.455, "faces_are_alike": true, "widest_straight_channel_radius_to_the_nuclei_A": 1.47, "buckling_A": 0.0, "cell_moment_muB": {"r²SCAN+rVV10": 0.0, "HSE06+rVV10": 0.0, "rev-vdW-DF2": 0.0, "RPBE": 0.0}, "work_function_of_the_upper_face_eV": 4.6}, "free_atom_moment_muB": {"r²SCAN+rVV10": 1.0, "HSE06+rVV10": 1.0, "rev-vdW-DF2": 1.0, "RPBE": 1.0}, "energies": {"barrier_from_above_eV": {"r²SCAN+rVV10": 12.31, "HSE06+rVV10": 12.63, "rev-vdW-DF2": 12.09, "RPBE": 12.15}, "binding_energy_eV": {"r²SCAN+rVV10": 1.32, "HSE06+rVV10": 1.19, "rev-vdW-DF2": 1.09, "RPBE": 0.83}, "top_over_the_free_atom_eV": {"r²SCAN+rVV10": 10.99, "HSE06+rVV10": 11.44, "rev-vdW-DF2": 11.0, "RPBE": 11.32}, "deepest_minimum_over_the_solid_metal_eV": {"r²SCAN+rVV10": -0.19}, "top_over_the_solid_metal_eV": {"r²SCAN+rVV10": 12.12}}, "agreement": {"barrier_from_above": "The 4 functionals span 0.54 eV (4% of r²SCAN+rVV10's value), and agree on the sign.", "binding_energy": "The 4 functionals span 0.49 eV (37% of r²SCAN+rVV10's value), and agree on the sign.", "top_over_the_free_atom": "The 4 functionals span 0.45 eV (4% of r²SCAN+rVV10's value), and agree on the sign."}, "rates": {"about": "log₁₀ of the passages a second of an atom at the upper landing, by Arrhenius's law with an assumed, and not calculated, attempt frequency of 10¹³ per second. It leaves out getting away on the far side, and the atom's leaving by easier ways.", "at_100_C": {"r²SCAN+rVV10": -153.3, "HSE06+rVV10": -157.6, "rev-vdW-DF2": -150.3, "RPBE": -151.1, "spread_in_decades": 7.3}, "at_400_C": {"r²SCAN+rVV10": -79.2, "HSE06+rVV10": -81.6, "rev-vdW-DF2": -77.5, "RPBE": -78.0, "spread_in_decades": 4.0}}, "landing_from_above": {"height_A": 2.18, "nearest_neighbours_A": {"C": [2.64, 2.64, 2.64, 2.65, 2.65, 2.65]}, "guest_hirshfeld_moment_muB": 0.0, "guest_bader_charge_e": 0.92, "largest_move_of_a_sheet_atom_A": 0.02, "cell_moment_muB": {"r²SCAN+rVV10": 0.0, "HSE06+rVV10": 0.8, "rev-vdW-DF2": 0.0, "RPBE": 0.0}, "about_the_moments": "On so coarse a k-mesh a hybrid can give a sheet with little or no gap a false moment.", "work_function_of_the_upper_face_eV": 2.97}, "top_of_the_path": {"height_A": 0.19, "nearest_neighbours_A": {"C": [2.08, 2.08, 2.13, 2.17, 2.39, 2.42, 2.61]}, "guest_hirshfeld_moment_muB": 0.06, "guest_bader_charge_e": 0.81, "sheet_bonds_opened": ["C–C from 1.47 to 3.43 Å", "C–C from 1.47 to 3.57 Å"], "largest_move_of_a_sheet_atom_A": 1.97, "cell_moment_muB": {"r²SCAN+rVV10": 1.0, "HSE06+rVV10": 1.0, "rev-vdW-DF2": 1.0, "RPBE": 1.0}, "work_function_of_the_upper_face_eV": 4.43, "energy_of_bending_the_sheet_alone_eV": 12.31}, "path": {"about": "From above to below, in r²SCAN+rVV10, without the finer mesh. Energies count from the landing from above, and the images' include the smearing's entropy.", "steps": [{"minimum_eV": 0.0, "height_A": 2.18, "nearest_neighbours_A": {"C": [2.64, 2.64, 2.64, 2.65, 2.65, 2.65]}}, {"hop": "climbed", "top_eV": 12.13, "images_height_A": [2.18, 1.93, 1.56, 0.19, -1.32, -1.82, -2.15, -2.32, -2.18], "images_eV": [0.0, 2.89, 9.95, 12.15, 9.84, 5.72, 0.57, 0.12, 0.0], "images_cell_moment_muB": [0.0, 0.0, 1.0, 1.0, 1.0, 0.0, 0.0, 0.0, 0.0]}, {"minimum_eV": 0.0, "height_A": -2.18, "nearest_neighbours_A": {"C": [2.64, 2.64, 2.64, 2.65, 2.65, 2.65]}}]}, "structures": {"about": "Cartesian positions in Å, from r²SCAN+rVV10, of the guest and of 24 of the sheet's atoms about its way.", "cell": [[15.318, 0.0, 0.0], [-7.659, 13.265, 0.0], [0.0, 0.0, 14.0]], "empty": ["C 0.00 1.47 0.00", "C 1.28 0.74 0.00", "C -1.28 3.68 0.00", "C 0.00 2.95 0.00", "C 2.55 -2.95 0.00", "C 1.28 -0.74 0.00", "C 2.55 -1.47 0.00", "C 2.55 1.47 0.00", "C 3.83 0.74 0.00", "C 1.28 3.68 0.00", "C 2.55 2.95 0.00", "C 3.83 -0.74 0.00", "C -3.83 0.74 0.00", "C -2.55 -2.95 0.00", "C -1.28 -3.68 0.00", "C -3.83 -0.74 0.00", "C -2.55 -1.47 0.00", "C -2.55 1.47 0.00", "C -1.28 0.74 0.00", "C -2.55 2.95 0.00", "C 0.00 -2.95 0.00", "C 1.28 -3.68 0.00", "C -1.28 -0.74 0.00", "C 0.00 -1.47 0.00"], "landing_from_above": ["Na -0.01 0.01 2.17", "C 0.00 1.48 -0.02", "C 1.28 0.74 -0.02", "C -1.28 3.69 -0.01", "C 0.00 2.96 -0.01", "C 2.56 -2.95 0.00", "C 1.28 -0.74 -0.02", "C 2.56 -1.48 -0.01", "C 2.56 1.48 -0.01", "C 3.83 0.74 0.00", "C 1.28 3.69 0.00", "C 2.56 2.95 0.00", "C 3.83 -0.74 0.00", "C -3.84 0.74 -0.01", "C -2.56 -2.95 0.00", "C -1.28 -3.69 0.00", "C -3.84 -0.74 0.00", "C -2.56 -1.48 -0.01", "C -2.56 1.48 -0.01", "C -1.28 0.74 -0.02", "C -2.56 2.95 -0.01", "C 0.00 -2.96 -0.01", "C 1.28 -3.69 0.00", "C -1.28 -0.74 -0.02", "C 0.00 -1.48 -0.02"], "top_of_the_path": ["Na -0.41 0.54 0.45", "C -0.62 2.33 1.65", "C 1.48 0.61 -0.44", "C -1.36 3.84 0.23", "C -0.09 3.20 0.69", "C 2.61 -3.02 -0.18", "C 1.41 -0.82 -0.39", "C 2.64 -1.56 -0.22", "C 2.62 1.38 -0.14", "C 3.90 0.68 -0.11", "C 1.27 3.70 0.28", "C 2.54 2.90 0.08", "C 3.90 -0.79 -0.15", "C -3.84 0.76 0.28", "C -2.54 -3.05 -0.10", "C -1.26 -3.77 -0.15", "C -3.79 -0.74 0.08", "C -2.53 -1.58 -0.13", "C -2.74 1.69 0.71", "C -1.71 1.70 1.67", "C -2.64 3.10 0.23", "C 0.05 -3.07 -0.24", "C 1.32 -3.77 -0.18", "C -1.26 -1.13 -0.46", "C 0.07 -1.63 -0.41"]}, "run_times": ["relaxation with r²SCAN+rVV10 in our DFT code (2 atoms): 4 s on 8 vCPUs (AMD EPYC).", "starting structures, relaxed by the learned potential PET-MAD-S 1.6 (72 atoms): 54 s on 4 vCPUs (AMD EPYC).", "r²SCAN+rVV10 relaxations in our DFT code, with searches for lower electronic states, 6 runs (72 to 73 atoms): 68 to 310 s each on 16 vCPUs (AMD EPYC, Intel Xeon).", "a search for resting places and paths, by the learned potential PET-MAD-S 1.6 (73 atoms): 509 s on 8 vCPUs (Intel Xeon).", "r²SCAN+rVV10 climbing elastic band in our DFT code, with a search for lower electronic states at its top, 2 runs (73 atoms): 299 to 1,554 s each on 16 vCPUs (AMD EPYC).", "single points in our DFT code, with searches for lower electronic states, by r²SCAN+rVV10, rev-vdW-DF2, RPBE, 4 runs (1 to 73 atoms): 38 to 749 s each on 16 vCPUs (AMD EPYC, AMD EPYC 9755).", "HSE06+rVV10 single point in our DFT code, started from r²SCAN+rVV10's, with searches for lower electronic states, 2 runs (73 atoms): 25 to 41 s each on one H100.", "single points in our DFT code, with searches for lower electronic states, by r²SCAN+rVV10 (72 atoms): 129 s on 16 vCPUs (AMD EPYC).", "HSE06+rVV10 single point in our DFT code, started from r²SCAN+rVV10's, with searches for lower electronic states, 2 runs (1 to 72 atoms): 14 to 19 s each on one H200.", "r²SCAN+rVV10 relaxation of the solid metal in our DFT code (1 atoms): 13 s on 8 vCPUs (AMD EPYC)."]}